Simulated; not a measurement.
{"formula": "LiGeTe2", "space_group": "P-1", "property": "electric field gradients and quadrupole couplings", "method": {"name": "r²SCAN+rVV10", "program": "dft", "known_error": "In our tests on 74 crystals, 83 quadrupole couplings of various elements lay typically 10% from the measured ones, and within 25% four times in five, though small ones can be far off."}, "notes": ["The gradients are for atoms at rest. Vzz is the tensor's principal value of largest size. A coupling is the size of eQVzz/h, for the isotope's tabulated quadrupole moment Q (Stone, IAEA, INDC(NDS)-0833, 2021). A site's number counts its element's sites in the structure's order.", "Spin–orbit coupling is left out, which can move the gradients at and beside Te. In our tests it moved some heavy elements' by next to nothing, and Bi's in Bi₂Se₃ by over half.", "The remaining notes are on the crystal's structure and ground state.", "Without spin–orbit coupling, a narrow gap in r²SCAN+rVV10 of a compound of Sb, Te, Hg or Tl can be too wide as well as too narrow."], "caution": "Some of these results are doubtful; see the notes after them.", "values": {"sites": {"Li1": {"Vzz_1e21_V_per_m2": 0.076, "asymmetry": 0.38, "Vzz_axis": "at 77° to its shortest bond (to Te)", "isotope": "7Li", "quadrupole_coupling_size_MHz": 0.074, "highest_NQR_line_MHz": 0.038}, "Li2": {"Vzz_1e21_V_per_m2": 0.071, "asymmetry": 0.24, "Vzz_axis": "at 89° to its shortest bond (to Te)", "isotope": "7Li", "quadrupole_coupling_size_MHz": 0.069, "highest_NQR_line_MHz": 0.035}, "Li3": {"Vzz_1e21_V_per_m2": 0.093, "asymmetry": 0.2, "Vzz_axis": "towards a neighbouring Te", "isotope": "7Li", "quadrupole_coupling_size_MHz": 0.09, "highest_NQR_line_MHz": 0.045}, "Li4": {"Vzz_1e21_V_per_m2": 0.048, "asymmetry": 0.09, "Vzz_axis": "at 85° to its shortest bond (to Te)", "isotope": "7Li", "quadrupole_coupling_size_MHz": 0.046, "highest_NQR_line_MHz": 0.023}, "Ge1": {"Vzz_1e21_V_per_m2": -6.58, "asymmetry": 0.75, "isotope": "73Ge", "quadrupole_coupling_size_MHz": 31.2, "highest_NQR_line_MHz": 4.96}, "Ge2": {"Vzz_1e21_V_per_m2": -7.22, "asymmetry": 0.65, "isotope": "73Ge", "quadrupole_coupling_size_MHz": 34.2, "highest_NQR_line_MHz": 5.5}, "Ge3": {"Vzz_1e21_V_per_m2": -7.18, "asymmetry": 0.88, "isotope": "73Ge", "quadrupole_coupling_size_MHz": 34.0, "highest_NQR_line_MHz": 5.3}, "Te1": {"Vzz_1e21_V_per_m2": 63.2, "asymmetry": 0.05}, "Te2": {"Vzz_1e21_V_per_m2": -55.8, "asymmetry": 0.15}, "Te3": {"Vzz_1e21_V_per_m2": 63.1, "asymmetry": 0.06}, "Te4": {"Vzz_1e21_V_per_m2": 62.2, "asymmetry": 0.05}, "Te5": {"Vzz_1e21_V_per_m2": -54.4, "asymmetry": 0.28}, "Te6": {"Vzz_1e21_V_per_m2": -56.4, "asymmetry": 0.31}}}, "structure": {"cell": {"a": 7.262, "b": 9.113, "c": 11.342, "alpha": 75.89, "beta": 77.15, "gamma": 70.77}, "sites": [["Li", "1a", 0, 0, 0], ["Li", "1f", 0.5, 0, 0.5], ["Li", "2i", 0.0149, 0.3498, 0.6889], ["Li", "2i", 0.4704, 0.321, 0.1785], ["Ge", "2i", 0.039, 0.0398, 0.2928], ["Ge", "2i", 0.0487, 0.742, 0.5975], ["Ge", "2i", 0.066, 0.6105, 0.95], ["Te", "2i", 0.2435, 0.3332, 0.4273], ["Te", "2i", 0.2499, 0.1501, 0.092], ["Te", "2i", 0.2556, 0.0126, 0.7531], ["Te", "2i", 0.2656, 0.6668, 0.0811], ["Te", "2i", 0.2742, 0.5199, 0.7431], ["Te", "2i", 0.3003, 0.8018, 0.4005]], "relaxed_in": "r²SCAN+rVV10", "starting_structure": "a calculated one from the Materials Project"}, "ground_state": {"method": "r²SCAN+rVV10", "program": "dft", "energy_above_hull_meV_per_atom": 0, "magnetic_order": "none"}, "notes_on_the_results": {"notes": ["Where the asymmetry is near 1, Vzz's sign and axis say little."]}, "run_times": {"this_property": ["r²SCAN+rVV10 single point with electric field gradients (24 atoms, 60 k-points): 23 s on 16 vCPUs (AMD EPYC)."]}}